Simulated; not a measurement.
{"formula": "LaGeTe3", "space_group": "P2_1/c", "property": "band gap", "method": {"name": "HSE06, without phonons or spin–orbit coupling, but for the values that name the coupling", "program": "dft", "known_error": "In our tests on 150 semiconductors to which it gave 1 to 4 eV, HSE06 missed the measured gap by 0.3 eV on average, and was up to about 1 eV too narrow in ionic ones."}, "notes": ["HSE06's band edges were sought on its k-mesh, at points where the ground state's bands lie at or near their edges, and where its own levels pointed to a narrower gap. So a place that symmetry doesn't fix is usually taken from those bands, and is only rough.", "The change that spin–orbit coupling makes to the gap is from HSE06 made self-consistent with it.", "HSE06's band edges weren't searched for again with the coupling, so its gap with that may really be narrower.", "In our tests on 16 gaps under 4 eV, HSE06 with the coupling was 0.2 eV narrower than measured on average, and it can be 1 eV narrower in an ionic crystal.", "Coordinates of k are in the reciprocal axes of the conventional cell."], "caution": "The crystal's structure or ground state is in some doubt; see the notes after the results.", "values": {"band_gap_eV": 1.41, "gap_type": "indirect", "valence_top_at": "near k = (0, 0.07, 0)", "conduction_bottom_at": "zone-boundary point k = (0.5, 0, 0)", "least_direct_gap_eV": 1.7, "least_direct_gap_at": "near k = (0, 0.07, 0)", "band_gap_with_spin_orbit_eV": 1.22, "least_direct_gap_with_spin_orbit_eV": 1.48}, "structure": {"cell": {"a": 7.444, "b": 8.519, "c": 12.468, "beta": 124.4}, "sites": [["La", "4e", 0.2093, 0.1235, 0.2504], ["Ge", "4e", 0.1408, 0.5952, 0.066], ["Te", "4e", 0.0923, 0.1784, 0.9385], ["Te", "4e", 0.2912, 0.6927, 0.9358], ["Te", "4e", 0.4258, 0.033, 0.7839]], "relaxed_in": "r²SCAN+rVV10", "starting_structure": "a calculated one from the Alexandria database"}, "ground_state": {"method": "r²SCAN+rVV10", "program": "dft", "energy_above_hull_meV_per_atom": 39, "band_gap_eV": 1.06, "band_gap_with_spin_orbit_eV": 0.89, "magnetic_order": "none"}, "notes_on_the_results": {"notes": ["The remaining notes are on the crystal's structure and ground state.", "The ground state's band edges weren't searched for again with spin–orbit coupling, so its gap with that may be too wide."]}, "run_times": {"this_property": ["HSE06 single point with band energies (20 atoms, 24 k-points, bands at 5 k-points): 97 s on 32 vCPUs (AMD EPYC).", "HSE06 single point with band energies (20 atoms, 8 k-points, bands at 2 k-points): 52 s on 16 vCPUs (Intel Xeon).", "HSE06+SOC single point with band energies (20 atoms, 8 k-points, bands at 2 k-points): 5.5 min on 32 vCPUs (Intel Xeon).", "Together these used 4.0 vCPU-hours."]}}